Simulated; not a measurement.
{"formula": "ZnO", "space_group": "F-43m", "property": "refractive index and optical absorption", "method": {"name": "r²SCAN by independent particles, moved to HSE06's gap, without excitons, local fields, phonons or spin–orbit coupling", "program": "dft", "known_error": "In our tests on 54 crystals with direct gaps over 1.2 eV, it missed the refractive index measured below the gap by 3% on average, while Abbe numbers were about a quarter too high, and absorption near the edge was often only half the measured."}, "notes": ["The onsets share the error of HSE06's gap. In our tests on 31 oxides and halides of Zn, Cd, Ga, In, Ge, Sn or Sb, HSE06's gap was nearly always narrower than the measured one, by 0.55 eV on average.", "The remaining notes are on the crystal's structure and ground state.", "A real form can lie above another if it is made at high pressure or temperature. DFT can also misrank two forms, as r²SCAN puts rutile above anatase, and hcp Co above bcc.", "The gap of an oxide of Zn, Cd, In or tetravalent Sn in r²SCAN is often half the real one."], "caution": "Some of these results are doubtful; see the notes after them.", "structure": {"cell": {"a": 4.553}, "sites": [["Zn", "4a", 0, 0, 0], ["O", "4c", 0.25, 0.25, 0.25]], "relaxed_in": "r²SCAN", "starting_structure": "a calculated one from the Materials Project"}, "values": {"refractive_index_at_long_wavelengths": 1.96, "electronic_permittivity": 3.85, "refractive_index_at_589_nm": 2.1, "abbe_number": null, "onset_of_direct_absorption_at_1_per_μm_eV": 2.41, "onset_above_band_gap_eV": 0.0, "onset_of_direct_absorption_at_10_per_μm_eV": 3.03, "direct_absorption_at_589_nm_per_μm": 0, "efficiency_of_an_ideal_solar_cell_0.5_μm_thick_by_direct_absorption_percent": 14.2}, "measured": ["Measured on ZnO (P63mc): electronic permittivity 3.72.", "Measured on ZnO (wurtzite, P63mc): electronic permittivity 3.75.", "Measured on ZnO (zincite, P63mc): refractive index 2.", "Measured on ZnO (hexagonal): refractive index 2.01 (powder, pigment).", "Measured on ZnO (hexagonal, P63mc): refractive index 2.02 (anisotropic)."], "ground_state": {"method": "r²SCAN", "program": "dft", "energy_above_hull_meV_per_atom": 9, "magnetic_order": "none"}, "notes_on_the_results": {"notes": ["Every transition is moved up by 1.28 eV, which makes the least direct gap 2.41 eV, as in HSE06. That is also its band gap.", "The transition across r²SCAN's least direct gap, at Γ, is allowed: its Kane energy 2|p|²/m is 4.7 eV, as a mean over polarisations. That is summed over the 3 transitions within about 0.03 eV of the lowest.", "The index rises by 0.1944 from 656 to 486 nm, for an Abbe number of 5.7, which doesn't count, since the crystal absorbs at or near those wavelengths.", "Sunlight (AM1.5G) offers 7.4 mA/cm² above the band gap of 2.41 eV, of which a film 500 nm thick on a mirror, with no reflection at its front, absorbs 7.3. With only the radiative loss of a perfect absorber with that gap, a film's efficiency would be 14.2%. That is as uncertain as the absorption near the edge.", "The shift exceeds the gap that it corrects, so the strength of the absorption near the edge is uncertain.", "The remaining notes are on the crystal's structure and ground state.", "The crystal lies 9 meV per atom above another structure of this formula, a measured one (COD 2300450) in space group P6_3mc."]}, "run_times": {"this_property": ["HSE06 single point (2 atoms, 9×9×9 k-mesh): 3 s on 16 vCPUs (AMD EPYC).", "r²SCAN single point with independent-particle optics, 2 runs (2 atoms, 9×9×9 k-mesh): 2 s (1 k-point for the optics, 4 empty bands) and 10 s (7 empty bands) on 4 vCPUs.", "Together these used 96 vCPU-seconds."]}}